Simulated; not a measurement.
{"formula": "RbAgPuCl5", "space_group": "C2/c", "property": "electric field gradients and quadrupole couplings", "method": {"name": "r²SCAN+U (U = 1 eV on Pu)", "program": "dft", "known_error": "In our tests on 74 crystals, none a known magnet or with a U, 83 quadrupole couplings lay typically 10% from the measured ones, but small ones can be far off, and in four salts with nearly degenerate d orbitals Fe's Mössbauer splittings were mostly 1.6 to 3 times too large."}, "notes": ["The gradients are for atoms at rest. Vzz is the tensor's principal value of largest size. A coupling is the size of eQVzz/h, for the isotope's tabulated quadrupole moment Q (Stone, IAEA, INDC(NDS)-0833, 2021). A site's number counts its element's sites in the structure's order.", "Spin–orbit coupling is left out, which can move the gradients at and beside Pu. In our tests it moved some heavy elements' by next to nothing, and Bi's in Bi₂Se₃ by over half.", "The gradients are those of the magnetic state, whose order, uneven filling of the orbitals or slight distortion can give a site a gradient or an asymmetry that the structure's symmetry forbids. Where it makes a site's atoms differ, the largest is given. An NQR line leaves out the hyperfine field of that order, which would split it.", "The remaining notes are on the crystal's structure and ground state.", "With spin–orbit coupling a gap in r²SCAN+U is usually too narrow, so it needn't be nearer the real one than the gap without.", "r²SCAN+U can choose the wrong magnetic order, or give one to a crystal that really has none."], "caution": "Some of these results are doubtful; see the notes after them.", "structure": {"cell": {"a": 8.907, "b": 12.368, "c": 10.256, "beta": 111.14}, "sites": [["Rb", "4e", 0, 0.3499, 0.25], ["Ag", "4e", 0, 0.6862, 0.25], ["Pu", "4a", 0, 0, 0], ["Cl", "4e", 0, 0.0828, 0.25], ["Cl", "8f", 0.1132, 0.1999, 0.5973], ["Cl", "8f", 0.1899, 0.4387, 0.9447]], "relaxed_in": "r²SCAN+U (U = 1 eV on Pu)", "starting_structure": "a calculated one from the Alexandria database"}, "values": {"sites": {"Rb": {"Vzz_1e21_V_per_m2": 4.08, "asymmetry": 0.46, "isotope": "87Rb", "quadrupole_coupling_size_MHz": 13.2, "highest_NQR_line_MHz": 6.82}, "Ag": {"Vzz_1e21_V_per_m2": 3.24, "asymmetry": 0.89}, "Pu": {"Vzz_1e21_V_per_m2": null}, "Cl1": {"Vzz_1e21_V_per_m2": 4.5, "asymmetry": 0.57, "Vzz_axis": "along c", "isotope": "35Cl", "quadrupole_coupling_size_MHz": 8.89, "highest_NQR_line_MHz": 4.68}, "Cl2": {"Vzz_1e21_V_per_m2": 5.96, "asymmetry": 0.32, "Vzz_axis": "at 21° to its shortest bond (to Ag)", "isotope": "35Cl", "quadrupole_coupling_size_MHz": 11.8, "highest_NQR_line_MHz": 5.98}, "Cl3": {"Vzz_1e21_V_per_m2": 6.29, "asymmetry": 0.33, "Vzz_axis": "at 18° to its shortest bond (to Ag)", "isotope": "35Cl", "quadrupole_coupling_size_MHz": 12.4, "highest_NQR_line_MHz": 6.33}}}, "ground_state": {"method": "r²SCAN+U", "program": "dft", "energy_above_hull_meV_per_atom": 45, "magnetic_order": "ferromagnetic", "kind_of_order_is_decided_in_this_method": false}, "notes_on_the_results": {"notes": ["In 10²¹ V/m², Vzz comes out as +18.5 (asymmetry 0.11) at Pu. That isn't given as a value, since the f shell may be partly filled, and this calculation can't be relied on for which of its orbitals are filled.", "By Löwdin's projections, Cl1's p orbital along the axis of Vzz holds 1.75 electrons, and the two across it 1.85 each on average; Cl2's p orbital along the axis of Vzz holds 1.78 electrons, and the two across it 1.88 each on average; Cl3's p orbital along the axis of Vzz holds 1.78 electrons, and the two across it 1.88 each on average. These counts move charge from anions to cations, so they compare only between sites with like neighbours, and to about 0.03 electron. In our tests an imbalance of under 0.2 electron followed the gradient poorly.", "Where the asymmetry is near 1, Vzz's sign and axis say little.", "The remaining notes are on the crystal's structure and ground state.", "The ground state's moments on plutonium are the spins alone, without the orbital moments that spin–orbit coupling brings. The real moments on plutonium, and their order, may be quite different, or they may vanish.", "The magnetic order is undecided, since the lowest states are too close to rank with confidence.", "The electrons with a U may settle in several states, and this is the lowest that a search found in this cell."]}, "run_times": {"this_property": ["r²SCAN+U single point with electric field gradients (16 atoms, 96 k-points, spin-polarised): 56 s on 16 vCPUs (AMD EPYC).", "r²SCAN+U single point (16 atoms, 96 k-points, spin-polarised): 50 s on 16 vCPUs (AMD EPYC).", "Together these used 28 vCPU-minutes."]}}